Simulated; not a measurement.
{"formula": "PdH2I4", "space_group": "P-1", "property": "band gap", "method": {"name": "HSE06, without phonons or spin–orbit coupling, but for the values that name the coupling", "program": "dft", "known_error": "In our tests on nine compounds of Pd, Pt or Ir without moments, none an oxide, fluoride or chloride, HSE06 missed the measured gap by 0.3 eV on average, either way."}, "notes": ["HSE06's band edges were sought on its k-mesh, at points where the ground state's bands lie at or near their edges, and where its own levels pointed to a narrower gap. So a place that symmetry doesn't fix is usually taken from those bands, and is only rough.", "The change that spin–orbit coupling makes to the gap is from HSE06 made self-consistent with it.", "Coordinates of k are in the reciprocal axes of the conventional cell."], "caution": "The crystal's structure or ground state is in some doubt; see the notes after the results.", "structure": {"cell": {"a": 3.947, "b": 4.528, "c": 13.68, "alpha": 95.37, "beta": 95.48, "gamma": 118.22}, "sites": [["Pd", "1a", 0, 0, 0], ["H", "2i", 0.416, 0.8766, 0.3013], ["I", "2i", 0.5181, 0.6559, 0.3738], ["I", "2i", 0.3368, 0.7723, 0.8793]], "relaxed_in": "r²SCAN+rVV10", "starting_structure": "a calculated one from the Alexandria database"}, "values": {"band_gap_eV": 1.7, "gap_type": "indirect", "valence_top_at": "zone-boundary point k = (0, 0, 0.5)", "conduction_bottom_at": "near k = (0.24, −0.6, 0.39)", "least_direct_gap_eV": 2.04, "least_direct_gap_at": "near k = (0.19, −0.11, 0.43)", "band_gap_with_spin_orbit_eV": 1.47, "least_direct_gap_with_spin_orbit_eV": 1.96}, "ground_state": {"method": "r²SCAN+rVV10", "program": "dft", "energy_above_hull_meV_per_atom": 60, "band_gap_eV": 0.82, "band_gap_with_spin_orbit_eV": 0.83, "magnetic_order": "none"}, "notes_on_the_results": {"notes": ["The remaining notes are on the crystal's structure and ground state.", "The crystal's relaxation moved far from the starting structure."]}, "run_times": {"this_property": ["HSE06 single point with band energies, 2 runs (7 atoms): 5 s (20 k-points, bands at 3 k-points) and 29 s (72 k-points, bands at 9 k-points) on 16 vCPUs.", "HSE06+SOC single point with band energies (7 atoms, 20 k-points, bands at 3 k-points): 34 s on 16 vCPUs (AMD EPYC).", "Together these used 18 vCPU-minutes."]}}